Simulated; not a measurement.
{"formula": "NbTeS4", "space_group": "P-1", "property": "infrared spectrum", "method": {"name": "r²SCAN+rVV10, from the harmonic vibrations at Γ and the Born charges, with the response to a field in r²SCAN", "program": "dft", "known_error": "In our tests of r²SCAN on 200 measured infrared and Raman lines of 41 crystals, half of the frequencies were within 1.6% and nine in ten within 7%, soft ones worst, but no intensity was compared with a measurement."}, "notes": ["By symmetry, the optical modes are 18Ag, seen in Raman spectra alone; and 15Au, seen in infrared spectra alone.", "Only a few kinds of bond are examined in naming a mode's motion, so it may also stretch others.", "The lines are at their harmonic, transverse frequencies. Stability away from Γ wasn't calculated. Intensities are areas, averaged over directions and for a mole of the formula as it's written. A relative one has the largest as 100, and is null where symmetry forbids the line. Only the main shares of the kinetic energy are given.", "The values leave out spin–orbit coupling."], "caution": "The crystal's structure or ground state is in some doubt; see the notes after the results.", "structure": {"cell": {"a": 6.283, "b": 6.405, "c": 8.461, "alpha": 103.22, "beta": 116.81, "gamma": 95.66}, "sites": [["Nb", "2i", 0.2224, 0.4994, 0.5], ["Te", "2i", 0.305, 0.8203, 0.956], ["S", "2i", 0.1452, 0.4172, 0.7544], ["S", "2i", 0.1206, 0.8481, 0.6401], ["S", "2i", 0.3284, 0.4001, 0.2348], ["S", "2i", 0.4524, 0.7266, 0.3848]], "relaxed_in": "r²SCAN+rVV10", "starting_structure": "a calculated one from the Alexandria database"}, "values": {"infrared_active_lines": 15, "strongest_line_cm-1": 231, "its_intensity_km_per_mol": 386, "total_intensity_km_per_mol": 1007, "highest_polar_longitudinal_frequency_cm-1": 543, "lines": [{"frequency_cm-1": 64, "symmetry": "Ag", "relative_intensity": null, "raman_active": true, "kinetic_energy": "Te 69%, S 31%"}, {"frequency_cm-1": 68, "symmetry": "Au", "relative_intensity": 5, "raman_active": false, "kinetic_energy": "Te 56%, S 26%, Nb 18%"}, {"frequency_cm-1": 83, "symmetry": "Au", "relative_intensity": 1, "raman_active": false, "kinetic_energy": "Te 60%, S 23%, Nb 17%"}, {"frequency_cm-1": 99, "symmetry": "Ag", "relative_intensity": null, "raman_active": true, "kinetic_energy": "S 77%, Te 23%"}, {"frequency_cm-1": 114, "symmetry": "Ag", "relative_intensity": null, "raman_active": true, "kinetic_energy": "Te 85%"}, {"frequency_cm-1": 123, "symmetry": "Au", "relative_intensity": 19, "raman_active": false, "kinetic_energy": "Te 47%, S 41%"}, {"frequency_cm-1": 136, "symmetry": "Ag", "relative_intensity": null, "raman_active": true, "kinetic_energy": "Te 94%"}, {"frequency_cm-1": 147, "symmetry": "Ag", "relative_intensity": null, "raman_active": true, "kinetic_energy": "S 60%, Nb 34%"}, {"frequency_cm-1": 155, "symmetry": "Au", "relative_intensity": 11, "raman_active": false, "kinetic_energy": "S 76%, Nb 19%"}, {"frequency_cm-1": 185, "symmetry": "Ag", "relative_intensity": null, "raman_active": true, "kinetic_energy": "Nb 51%, S 48%"}, {"frequency_cm-1": 197, "symmetry": "Au", "relative_intensity": 26, "raman_active": false, "kinetic_energy": "S 99%"}, {"frequency_cm-1": 206, "symmetry": "Ag", "relative_intensity": null, "raman_active": true, "kinetic_energy": "S 96%"}, {"frequency_cm-1": 222, "symmetry": "Ag", "relative_intensity": null, "raman_active": true, "kinetic_energy": "S 73%, Nb 25%"}, {"frequency_cm-1": 225, "symmetry": "Ag", "relative_intensity": null, "raman_active": true, "kinetic_energy": "S 90%"}, {"frequency_cm-1": 231, "symmetry": "Au", "relative_intensity": 100, "raman_active": false, "kinetic_energy": "S 93%", "motion": "stretches Te–S"}, {"frequency_cm-1": 237, "symmetry": "Ag", "relative_intensity": null, "raman_active": true, "kinetic_energy": "S 98%", "motion": "turns S₂ groups"}, {"frequency_cm-1": 238, "symmetry": "Au", "relative_intensity": 2, "raman_active": false, "kinetic_energy": "S 93%", "motion": "stretches Nb–S"}, {"frequency_cm-1": 243, "symmetry": "Au", "relative_intensity": 9, "raman_active": false, "kinetic_energy": "S 97%", "motion": "turns S₂ groups"}, {"frequency_cm-1": 251, "symmetry": "Ag", "relative_intensity": null, "raman_active": true, "kinetic_energy": "S 93%", "motion": "stretches Te–S"}, {"frequency_cm-1": 261, "symmetry": "Ag", "relative_intensity": null, "raman_active": true, "kinetic_energy": "S 97%", "motion": "stretches Nb–S"}, {"frequency_cm-1": 265, "symmetry": "Au", "relative_intensity": 13, "raman_active": false, "kinetic_energy": "S 81%, Nb 19%", "motion": "stretches Nb–S"}, {"frequency_cm-1": 287, "symmetry": "Au", "relative_intensity": 5, "raman_active": false, "kinetic_energy": "S 93%", "motion": "stretches Nb–S"}, {"frequency_cm-1": 294, "symmetry": "Au", "relative_intensity": 29, "raman_active": false, "kinetic_energy": "S 63%, Nb 37%", "motion": "shifts S₂ groups"}, {"frequency_cm-1": 299, "symmetry": "Ag", "relative_intensity": null, "raman_active": true, "kinetic_energy": "Nb 53%, S 47%", "motion": "stretches Nb–S"}, {"frequency_cm-1": 306, "symmetry": "Ag", "relative_intensity": null, "raman_active": true, "kinetic_energy": "S 72%, Nb 26%", "motion": "stretches Nb–S"}, {"frequency_cm-1": 309, "symmetry": "Ag", "relative_intensity": null, "raman_active": true, "kinetic_energy": "S 55%, Nb 44%", "motion": "stretches Nb–S"}, {"frequency_cm-1": 328, "symmetry": "Ag", "relative_intensity": null, "raman_active": true, "kinetic_energy": "S 56%, Nb 40%", "motion": "stretches Nb–S"}, {"frequency_cm-1": 329, "symmetry": "Au", "relative_intensity": 36, "raman_active": false, "kinetic_energy": "S 64%, Nb 31%", "motion": "stretches Nb–S"}, {"frequency_cm-1": 346, "symmetry": "Au", "relative_intensity": 1, "raman_active": false, "kinetic_energy": "S 79%, Nb 17%", "motion": "stretches Nb–S"}, {"frequency_cm-1": 355, "symmetry": "Au", "relative_intensity": 0, "raman_active": false, "kinetic_energy": "S 64%, Nb 35%", "motion": "stretches Nb–S"}, {"frequency_cm-1": 360, "symmetry": "Ag", "relative_intensity": null, "raman_active": true, "kinetic_energy": "S 89%"}, {"frequency_cm-1": 542, "symmetry": "Au", "relative_intensity": 4, "raman_active": false, "kinetic_energy": "S 99%", "motion": "stretches S–S"}, {"frequency_cm-1": 544, "symmetry": "Ag", "relative_intensity": null, "raman_active": true, "kinetic_energy": "S 100%", "motion": "stretches S–S"}]}, "ground_state": {"method": "r²SCAN+rVV10", "program": "dft", "energy_above_hull_meV_per_atom": 80, "magnetic_order": "none"}, "notes_on_the_results": {"notes": ["The Born charges, as means over directions and each element's atoms, are 1.30 for Nb, 1.93 for Te and −0.81 for S. A line's dipole needn't follow from the mean Born charges, since their principal values run from −0.66 to 3.08 for Nb, from 0.03 to 4.44 for Te and from −4.10 to 0.27 for S.", "The remaining notes are on the crystal's structure and ground state.", "The crystal's relaxation moved far from the starting structure.", "In r²SCAN+rVV10, a gap as narrow as this crystal's is often half the real one, or less."]}, "run_times": {"this_property": ["r²SCAN+rVV10 finite-difference Γ-point phonons with their ground state (12 atoms, 144 k-points): 6.3 min on 16 vCPUs (Intel Xeon).", "r²SCAN DFPT permittivity and Born charges with their ground state (12 atoms, 144 k-points, 504-point k-mesh for the density and further k-points of its own for the field's response): 7.2 min on 16 vCPUs (Intel Xeon).", "Together these used 3.6 vCPU-hours."]}}